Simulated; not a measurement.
{"kind": "a ferroelectric domain wall in a random alloy", "material": "Al₀.₂₅₀Ga₀.₇₅₀N", "phase": "wurtzite (P6₃mc), whose non-polar parent has flat hexagonal layers. That phase is assumed, and needn't be the stable one, nor switch in practice", "condition": "on its own relaxed lattice", "wall": "180° wall on (10-10), the zigzag inversion boundary IDB*", "method": "Plane-wave PAW DFT at 0 K, with no applied field and no zero-point energy, in the DFT code, whose builds are named with the runs below. The main method is r²SCAN+rVV10, on whose forces the structures were relaxed. The periodic cell has 216 sites and two walls, and is 25 Å long. It holds one random arrangement (number 1), with the guests spread evenly over the planes, and its lattice is the single domain's, relaxed in the host's shape. The wall's energy is the mean of four walls, from two cells in which the domains have changed places, so that the alloy's local preference for either domain cancels. One wall was then put at four places, 2.7 Å apart, which climbing elastic bands join, with the wall held flat, so that all the rows of atoms in one plane reverse together. A wall that moves row by row meets lower barriers. The learned potential PET-MAD proposed starts and steps. It relaxed 6 shaken copies of each single domain, 11 of each place of the wall and several starting paths for each band, and DFT tried the lowest. A copy of a single domain in which a row had reversed wasn't counted, though in a rich alloy one can be lower. The values in r²SCAN, PBEsol, LDA and HSE06 are single points on the main method's structures, stretched as each one's lattice of the pure host is, which tend to agree better than separate relaxations would. In a rich alloy the pure host's stretch leaves the other methods under stress. The DFT code's energies are on a shifted 2×2×1 k-mesh, at a cutoff of 540 eV (510 in HSE06). Its search for lower electronic states was on for each of those points, which were closed shells, without spin.", "numerical_checks": "One arrangement in a small cell is only a sample. Along one series of AlScN the wall's energy strayed from a smooth trend by up to about 20%. Barriers hold only for the cell that is named, since in AlN eight lone defects' effects on one changed by 100% of their mean size, on average, in a cell of twice the area.", "series": ["The 180° wall on (10-10), the zigzag inversion boundary IDB*, in AlN alloyed with Ga, in arrangement 1, changing the share of its Al that is replaced", "The 180° wall on (10-10), the zigzag inversion boundary IDB*, in AlN with about 75% of its Al replaced, in arrangement 1, changing the guests"], "lab_check": "No measured barrier or binding energy was found, nor any directly measured wall energy, so those are unchecked. The main method met five of six marks on walls' structure and gap, which were set beforehand. At GaN's (10-10) wall one domain's Ga layers lie 7.5 pm along c from the other's N layers, against a measured 8 ± 1 (7% less), and the wall expands by 4.7 pm, against 0 ± 4, which is the miss (1.7% of the planes' spacing; Labat et al., doi:10.1021/acsnano.5b03857). That plane is lower than (11-20), as is seen. The gap there is unchanged within 0.4%, where luminescence suggests a fall of 0.55% (arXiv:1607.04036). That met its mark only barely, so small changes of a gap shouldn't be trusted. In GaN with 31% Sc, the steps between facing columns are 2% larger for the metals, and 15% smaller for N, than those imaged in a film that its authors modelled at that share (arXiv:2312.08645).", "wall_energy_mJ_per_m2": {"r²SCAN+rVV10": 329, "r²SCAN": 313, "PBEsol": 310, "LDA": 331, "HSE06": 308}, "mean_barrier_of_the_three_steps_in_both_directions_mJ_per_m2": {"r²SCAN+rVV10": 567, "r²SCAN": 565, "PBEsol": 529, "LDA": 558, "HSE06": 568}, "agreement": "The methods agree on the sign of the wall's energy, and span 7% of the largest value. The methods agree on the sign of the mean barrier to one step of the wall, and span 7% of the largest value.", "frame": "The wall lies in the xy plane, with the domain A above it and B below, and a step moves it upwards, so that B grows. From the non-polar parent, A's cations are shifted against its anions towards +x, and B's towards −x, and at a 90° wall both towards +z as well. A row is a line of atoms along x.", "steps": [{"band": 1, "cations_in_the_rows_that_reverse": {"Ga": 9, "Al": 3}, "barrier_upwards_and_downwards_eV": {"r²SCAN+rVV10": [3.478, 3.418], "r²SCAN": [3.474, 3.415], "PBEsol": [3.259, 3.206], "LDA": [3.373, 3.331], "HSE06": [3.482, 3.425]}}, {"band": 2, "cations_in_the_rows_that_reverse": {"Al": 3, "Ga": 9}, "barrier_upwards_and_downwards_eV": {"r²SCAN+rVV10": [3.341, 3.38], "r²SCAN": [3.337, 3.375], "PBEsol": [3.135, 3.17], "LDA": [3.258, 3.288], "HSE06": [3.349, 3.388]}}, {"band": 3, "cations_in_the_rows_that_reverse": {"Al": 3, "Ga": 9}, "barrier_upwards_and_downwards_eV": {"r²SCAN+rVV10": [3.512, 3.511], "r²SCAN": [3.505, 3.501], "PBEsol": [3.294, 3.293], "LDA": [3.415, 3.407], "HSE06": [3.507, 3.491]}}], "in_r²SCAN+rVV10": {"lattice_Å": {"a": 3.157, "c": 5.13}, "shift_between_the_domains_as_a_share_of_the_pure_host's": 1.068, "wall's_area_in_the_cell_Å2": 97.2, "pure_host's_wall_energy_mJ_per_m2": 257, "bonds_and_charges": {"about": "An ion's neighbours are the counter-ions within 1.27 times the mean of its three shortest bonds.", "in_a_single_domain": {"Ga": {"ions_by_number_of_neighbours": {"4": 81}, "shortest_mean_longest_bond_Å": [1.931, 1.943, 1.964], "least_and_most_Bader_charge": [1.66, 1.67]}, "N": {"least_and_most_Bader_charge": [-2.28, -1.67]}, "Al": {"ions_by_number_of_neighbours": {"4": 27}, "shortest_mean_longest_bond_Å": [1.883, 1.893, 1.907], "least_and_most_Bader_charge": [2.5, 2.5]}}, "within_2.9_Å_of_the_walls": {"Ga": {"ions_by_number_of_neighbours": {"4": 36}, "shortest_mean_longest_bond_Å": [1.913, 1.937, 1.999], "least_and_most_Bader_charge": [1.66, 1.69]}, "N": {"least_and_most_Bader_charge": [-2.28, -1.67]}, "Al": {"ions_by_number_of_neighbours": {"4": 12}, "shortest_mean_longest_bond_Å": [1.867, 1.887, 1.923], "least_and_most_Bader_charge": [2.5, 2.5]}}}}, "gap_on_the_k-mesh,_which_misses_Γ,_in_a_single_domain_and_with_the_walls_eV": {"r²SCAN+rVV10": [3.74, 3.75], "HSE06": [4.61, 4.62]}, "structure_in_r²SCAN+rVV10": {"about": "The atoms within 2.9 Å of the plane where the domains were joined, in Å.", "cell": [[10.26, 0.0, 0.0], [0.0, 9.471, 0.0], [-0.013, 1.579, 24.695]], "atoms": ["Ga -0.381 6.312 -1.832", "N 2.881 6.318 -1.854", "Ga -0.381 -0.007 -1.831", "N 2.832 -0.005 -1.846", "Ga -0.387 3.164 -1.833", "N 2.829 3.155 -1.895", "Al 4.772 6.304 -1.826", "N 7.941 6.268 -1.818", "Ga 4.770 -0.007 -1.826", "N 7.941 0.037 -1.826", "Ga 4.771 3.169 -1.827", "N 7.924 3.163 -1.794", "Ga 2.214 7.883 -0.955", "N 0.226 7.889 -0.913", "Ga 2.215 1.586 -0.972", "N 0.241 1.580 -0.953", "Ga 2.230 4.734 -0.977", "N 0.258 4.736 -0.953", "Ga 7.349 7.892 -0.967", "N 5.367 7.853 -0.970", "Al 7.342 1.583 -0.953", "N 5.432 1.580 -0.969", "Al 7.315 4.729 -0.954", "N 5.392 4.771 -0.941", "Al 0.334 7.899 0.973", "N 2.245 7.889 0.986", "Ga 0.316 1.567 0.988", "N 2.296 1.582 0.963", "Ga 0.338 4.737 0.982", "N 2.310 4.732 0.958", "Ga 5.465 7.886 0.967", "N 7.444 7.934 0.976", "Ga 5.480 1.578 0.967", "N 7.478 1.538 0.931", "Al 5.482 4.739 0.947", "N 7.398 4.730 0.931", "Ga 2.900 9.469 1.854", "N -0.298 9.429 1.872", "Ga 2.927 3.157 1.852", "N -0.274 3.161 1.897", "Ga 2.927 6.313 1.845", "N -0.272 6.348 1.828", "Al 8.067 9.475 1.830", "N 4.836 9.470 1.847", "Ga 8.046 3.150 1.829", "N 4.875 3.194 1.821", "Ga 8.050 6.314 1.818", "N 4.868 6.274 1.825"]}, "run_times": ["r²SCAN+rVV10 relaxation of the unit cell, with starts or steps proposed by the learned potential PET-MAD, and its Berry phases (4 atoms): 26 s on 8 vCPUs (AMD EPYC).", "r²SCAN+rVV10 relaxations and elastic bands of a clean wall in the DFT code, with starts or steps proposed by the learned potential PET-MAD (36 atoms): 259 s on 8 vCPUs (AMD EPYC).", "r²SCAN+rVV10 single points, with a search for lower electronic states, 2 runs (36 to 216 atoms): 39 to 1,093 s each on 8 vCPUs (AMD EPYC).", "r²SCAN+rVV10 relaxations of the alloy's two single domains, in the DFT code, with starts or steps proposed by the learned potential PET-MAD (216 atoms): 342 s on 8 vCPUs (AMD EPYC).", "r²SCAN+rVV10 relaxations of the alloy with the wall at one place, in the DFT code, with starts or steps proposed by the learned potential PET-MAD, 5 runs (216 atoms): 282 to 313 s each on 8 vCPUs (AMD EPYC).", "r²SCAN+rVV10 elastic bands of one step of the wall, in the DFT code, with starts or steps proposed by the learned potential PET-MAD, 3 runs (216 atoms): 1,306 to 1,625 s each on 8 vCPUs (AMD EPYC).", "r²SCAN relaxation of the unit cell, with starts or steps proposed by the learned potential PET-MAD, and its Berry phases (4 atoms): 22 s on 8 vCPUs (AMD EPYC).", "r²SCAN single points, with a search for lower electronic states (216 atoms): 786 s on 8 vCPUs (AMD EPYC).", "PBEsol relaxation of the unit cell, with starts or steps proposed by the learned potential PET-MAD, and its Berry phases (4 atoms): 20 s on 8 vCPUs (AMD EPYC).", "PBEsol single points, with a search for lower electronic states (216 atoms): 575 s on 8 vCPUs (AMD EPYC).", "LDA relaxation of the unit cell, with starts or steps proposed by the learned potential PET-MAD, and its Berry phases (4 atoms): 17 s on 8 vCPUs (AMD EPYC).", "LDA single points, with a search for lower electronic states (216 atoms): 496 s on 8 vCPUs (AMD EPYC).", "HSE06 relaxation of the unit cell, with starts or steps proposed by the learned potential PET-MAD (4 atoms): 19 s on 8 vCPUs (AMD EPYC).", "HSE06 single points, with a search for lower electronic states (216 atoms): 198 s on one H200."]}